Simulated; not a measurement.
{"formula": "W2SeS3", "space_group": "P-6m2", "property": "pair of antisites", "of": {"defect": "S and Se on each other's sites", "charge": 0}, "method": {"name": "r²SCAN+rVV10 supercell, relaxed in a fixed cell", "program": "dft", "known_error": "It wasn't checked against measurement; in our tests larger cells changed it by up to 0.52 eV, and may change it by more where the two atoms aren't neighbours or leave their sites."}, "notes": ["Two nearby atoms of unlike elements, from among S and Se, were exchanged in a supercell of 108 atoms that repeats every 9.6 Å, and all atoms were relaxed in the fixed cell.", "Only the neutral defect was calculated, though in a crystal with a gap a charged one may cost less.", "An element's sites are numbered in the order in which the structure lists them.", "The values leave out spin–orbit coupling.", "The remaining notes are on the crystal's structure and ground state.", "With spin–orbit coupling a gap in r²SCAN+rVV10 is usually too narrow, so it needn't be nearer the real one than the gap without."], "caution": "The crystal's structure or ground state is in some doubt; see the notes after the results.", "values": {"energy_to_exchange_two_nearby_atoms_eV": -0.13}, "structure": {"cell": {"a": 3.2, "c": 25.322}, "sites": [["W", "1a", 0, 0, 0], ["W", "1b", 0, 0, 0.5], ["W", "2h", "1/3", "2/3", 0.2457], ["Se", "2h", "1/3", "2/3", 0.4328], ["S", "2g", 0, 0, 0.1844], ["S", "2g", 0, 0, 0.307], ["S", "2h", "1/3", "2/3", 0.0613]], "relaxed_in": "r²SCAN+rVV10", "starting_structure": "a calculated one from the Alexandria database"}, "ground_state": {"method": "r²SCAN+rVV10", "program": "dft", "energy_above_hull_meV_per_atom": 10, "magnetic_order": "none"}, "notes_on_the_results": {"notes": ["The cheapest pair is S2–Se (3.68 Å), whose exchange takes −0.13 eV. Since that is below zero, the crystal is lower with some atoms exchanged than in this order.", "The mean distance to the atoms that were nearest to each site goes from 2.41 to 2.53 Å with Se on S2's site (3 W) and from 2.51 to 2.39 Å with S on Se's site (3 W).", "The crystal's gap in r²SCAN+rVV10 is 1.07 eV, and the swap leaves no level deep in it, and no free electrons or holes.", "A learned potential (PET-OMat) gave DFT its first guesses, and found no other low minimum by pushing the atoms around this pair, leaving aside any in which it goes back. Also relaxed: S1–Se (7.30 Å), 0.01 eV higher; S1–Se (6.56 Å), 0.01 eV higher. The relaxation kept any symmetry that the pair has, which may be all that stops its atoms from going back.", "The remaining notes are on the crystal's structure and ground state.", "The crystal's relaxation began in space group P3m1 with 12 atoms in the primitive cell, and ended within 0.03 Å of the higher symmetry of space group P-6m2.", "At its size, the gap in r²SCAN+rVV10 is typically 20 to 40% too narrow, by our tests, and can be under half the real one."]}, "run_times": {"this_property": ["The learned potential PET-OMat, relaxations of a supercell with an antisite pair (108 atoms, 3 defect positions): 43 s on 16 vCPUs (AMD EPYC).", "r²SCAN+rVV10 relaxation in a fixed cell, 4 runs (108 atoms, 4 k-points): from 50 s to 65 s (both of those: 5 steps) on 16 vCPUs (AMD EPYC), summing to 3.7 min.", "r²SCAN+rVV10 single point, 9 runs (108 atoms): from 44 s (4 k-points, spin-polarised) to 2.2 min (18 k-points) on 16 vCPUs (AMD EPYC), summing to 13 min.", "r²SCAN+rVV10 single point (12 atoms, 162 k-points): 12 s on 4 vCPUs (AMD EPYC).", "Together these used 4.6 vCPU-hours.", "Its runs, timed or not, include those on the perfect crystal."]}}